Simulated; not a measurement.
{"formula": "Hf7Ni3", "space_group": "P6_3mc", "property": "electric field gradients and quadrupole couplings", "method": {"name": "r²SCAN", "program": "our DFT code", "known_error": "In our tests on 74 crystals, 83 quadrupole couplings of various elements lay typically 10% from the measured ones, and within 25% four times in five, though small ones can be far off."}, "notes": ["The gradients are for atoms at rest. Vzz is the tensor's principal value of largest size. A coupling is the size of eQVzz/h, for the isotope's tabulated quadrupole moment Q (Stone, IAEA, INDC(NDS)-0833, 2021). A site's number counts its element's sites in the structure's order.", "Spin–orbit coupling is left out, which can move the gradients at and beside Hf. In our tests it moved some heavy elements' by next to nothing, and Bi's in Bi₂Se₃ by over half.", "The gradient at Ni is less sure than the known error says. In our repeats of gradients over 0.3 × 10²¹ V/m² that passed our other checks, our DFT code's and VASP's sizes differed by over a quarter at 17 of 48 sites of Ni and 12 of 44 of Ir, against 4% of all others."], "caution": "Some of these results are doubtful; see the notes after them.", "structure": {"cell": {"a": 8.821, "c": 5.61}, "sites": [["Hf", "2b", "1/3", "2/3", 0], ["Hf", "6c", 0.1324, 0.8676, 0.1735], ["Hf", "6c", 0.4599, 0.5401, 0.481], ["Ni", "6c", 0.1887, 0.8113, 0.7401]], "relaxed_in": "r²SCAN", "starting_structure": "a calculated one from the Alexandria database"}, "values": {"sites": {"Hf1": {"Vzz_1e21_V_per_m2": 2.37, "asymmetry": 0.0, "Vzz_axis": "along c", "isotope": "177Hf", "quadrupole_coupling_size_MHz": 193, "highest_NQR_line_MHz": 41.3}, "Hf2": {"Vzz_1e21_V_per_m2": -19.9, "asymmetry": 0.87, "Vzz_axis": "at right angles to c", "isotope": "177Hf", "quadrupole_coupling_size_MHz": 1624, "highest_NQR_line_MHz": 319}, "Hf3": {"Vzz_1e21_V_per_m2": 6.61, "asymmetry": 0.36, "Vzz_axis": "at 75° to its shortest bond (to Ni)", "isotope": "177Hf", "quadrupole_coupling_size_MHz": 539, "highest_NQR_line_MHz": 114}, "Ni": {"Vzz_1e21_V_per_m2": 9.18, "asymmetry": 0.09, "isotope": "61Ni", "quadrupole_coupling_size_MHz": 36.0, "highest_NQR_line_MHz": 18.0}}}, "ground_state": {"method": "r²SCAN", "program": "our DFT code", "energy_above_hull_meV_per_atom": 18, "magnetic_order": "none"}, "notes_on_the_results": {"notes": ["At Ni, a coarser mesh of k-points may change the gradient by up to a quarter, or by 0.04 × 10²¹ V/m² where it is small.", "Where the asymmetry is near 1, Vzz's sign and axis say little."]}, "run_times": {"this_property": ["Our DFT code, r²SCAN single point with electric field gradients, 2 runs (20 atoms): 71 s (324 k-points) and 2.4 min (768 k-points) on 16 vCPUs (Intel Xeon)."]}}